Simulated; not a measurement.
{"formula": "AsI3", "space_group": "R-3", "property": "relaxed structure and ground state", "method": {"name": "PBEsol", "program": "VASP 6.6.1", "in_general": "The crystal is relaxed with density functional theory in VASP, a plane-wave PAW code, using PBEsol, a GGA functional, with spin. DFT starts from a learned potential's guess (PET-MAD or PET-OMat) where that lies near the starting structure, and from the starting structure too where the guess goes far. A few collinear magnetic orders are tried wherever a moment survives, and the relaxation keeps the starting symmetry unless such an order lowers it. All this is at 0 K, for perfectly ordered crystals, without zero-point energy, spin–orbit coupling, a Hubbard U or long-range dispersion forces. VASP gives the energies, forces and stresses, and our own optimiser moves the atoms and the cell, with the stress corrected for the finite cutoff.", "caveats": ["Spin–orbit coupling, which is left out, may narrow this gap. In our tests on 207 iodides, pooled over methods from PBE and r²SCAN to hybrids and G₀W₀, it took 0.2 eV off the gap in the median, and up to 0.5."]}, "values": {"volume_Å3_per_atom": 36.58, "density_g_per_cm3": 5.17, "formation_energy_eV_per_atom": -0.195, "band_gap_eV": 2.03, "least_direct_gap_eV": 2.04, "magnetic_order": "none"}, "structure": {"cell": {"a": 7.082, "c": 20.211}, "sites": [["As", "6c", 0, 0, 0.1681], ["I", "18f", 0.0125, 0.3312, 0.7511]], "relaxed_in": "PBEsol", "starting_structure": "a measured one from the Crystallography Open Database", "before_relaxation": {"space_group": "R-3", "cell": {"a": 7.208, "c": 21.436}, "sites": [["As", "6c", 0, 0, 0.1985], ["I", "18f", 0, 0.3182, 0.7489]]}}, "measured": ["Measured at an unlisted temperature: a = 7.208 Å and c = 21.436 Å (Trotter, Zeitschrift für Kristallographie 121, 81, 1965; COD 9008097). The relaxed volume is 9.0% smaller. In the measured cell, the relaxed fractional coordinates put every atom within 0.66 Å of its measured place."], "notes_on_the_results": {"notes": ["Relaxed AsI₃: space group R-3, 8 atoms in the primitive cell, 36.58 Å³ per atom, 5.17 g/cm³", "Neighbours: As has 6 I (3 at 2.82 and 3 at 2.88 Å) [AsI₆ octahedron]. I has 2 As at 2.82 and 2.88 Å (92° apart).", "The strongest bonds, judged by their lengths, form layers, and the shortest contact between those is I–I at 4.13 Å.", "DFT ends in this structure from a learned potential's guess, which lay near the starting structure.", "Formation energy: −0.195 eV per atom, from grey As (space group R-3m) and solid I₂ (space group Cmce).", "Magnetism: no moments survive from a start with parallel spins.", "Band gap (PBEsol): 2.03 eV, indirect, from a point near k = (0.22, −0.14, 0.63) to a point near k = (0.26, −0.13, 0.35). At their nearest, the two edges' k-points lie 0.10 Å⁻¹ apart. The least direct gap is 2.04 eV, at a point near k = (0.28, −0.16, 0.33). Spin–orbit coupling, which is left out, may narrow this gap. In our tests on 207 iodides, pooled over methods from PBE and r²SCAN to hybrids and G₀W₀, it took 0.2 eV off the gap in the median, and up to 0.5. Here k is in the reciprocal axes of the conventional cell."]}, "run_times": {"this_calculation": ["VASP, PBEsol single point (8 atoms, 16 k-points, spin-polarised, light settings): 23 s on 16 vCPUs (AMD EPYC).", "The learned potential PET-OMat, finite-difference Hessian to precondition DFT's relaxation, 3 runs (8 atoms): 12 to 13 s each on 4 vCPUs (AMD EPYC), summing to 38 s.", "VASP, PBEsol relaxation, 3 runs (8 atoms): from 29 s (16 k-points, 3 steps) to 89 s (16 k-points, 10 steps) on 16 vCPUs, summing to 3.0 min.", "VASP, PBEsol single point with band energies (8 atoms, 50 k-points, bands at 185 k-points): 1.9 min on 16 vCPUs (Intel Xeon).", "Together these used 87 vCPU-minutes."]}}